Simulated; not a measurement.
{"formula": "UH2Cl2", "space_group": "R-3m", "property": "orbital make-up of the electronic states", "method": {"name": "r²SCAN+rVV10, with Löwdin's projections of the states", "program": "our DFT code", "known_error": "In our tests on 61 crystals, our DFT code and VASP agreed within 0.05 eV on a centre and 1 point on a share nine times in ten, but another choice of orbitals often changes a share by 10 to 60% of itself, and typically moves a centre by 0.1 eV, or by 0.3 for an early metal's d and 0.7 for a metal's p."}, "notes": ["Our DFT code projects the states on free atoms' orbitals, made orthogonal by Löwdin's method, and our own script averages over energy, so counts and shares are approximate.", "A shell's centre is the mean energy of the middle 80% of its filled states, over all its element's atoms, and its marks are the means around their 10% and 90% points. Its count includes its share of the bonds, so a formally empty shell has one too.", "Energies are from the valence-band top, and states are counted down to −12 eV, or −17 for U 6d and Cl 3p. A shell may have gaps between its marks, so its centre is a mean and needn't be a level. Weight in a distant band can pull a mark far out, and the centre too.", "In reality the 5f states of U are much changed by spin–orbit coupling and by correlation, which are left out, so their figures are only a rough guide.", "The shares of the highest filled and the lowest empty state are means over any states that are degenerate with them. Those within 0.3 eV can differ, since a flatter band nearby can outweigh that state.", "The rest of the states lies in shells that aren't named, such as most elements' outer s, or in no orbital, as between the atoms. Most metals' empty p shells aren't projected on, so their neighbours' counts and shares take in part of that weight.", "The d shell of U is wide enough to take in part of the neighbours' states, so its weight in the filled states can be too high.", "The remaining notes are on the crystal's structure and ground state.", "A partly filled 5f shell has several states in r²SCAN, and a calculation can end in one that is up to 0.1 eV per atom above the lowest, with another gap and another ranking of the magnetic orders.", "The ground state's moments on uranium are the spins alone, without the orbital moments that spin–orbit coupling brings. The real moments on uranium, and their order, may be quite different, or they may vanish.", "r²SCAN puts the filled 5f levels of uranium too high and the empty ones too low, so the real gap may be much wider than r²SCAN's, as it was by 1.5 to 2 eV in our tests of three dioxides.", "With spin–orbit coupling a gap in r²SCAN+rVV10 is usually too narrow, so it needn't be nearer the real one than the gap without.", "r²SCAN+rVV10 can choose the wrong magnetic order, or give one to a crystal that really has none."], "caution": "The crystal's structure or ground state is in some doubt; see the notes after the results.", "values": {"filled_shells": {"U 6d": {"electrons_per_atom": 2.3, "centre_eV": null, "lower_mark_eV": null, "upper_mark_eV": -2.5}, "U 5f": {"electrons_per_atom": 2.9, "centre_eV": -1.02, "lower_mark_eV": -3.5, "upper_mark_eV": -0.2}, "H 1s": {"electrons_per_atom": 0.9, "centre_eV": -4.03, "lower_mark_eV": -6.5, "upper_mark_eV": -2.0}, "Cl 3p": {"electrons_per_atom": 5.2, "centre_eV": -3.72, "lower_mark_eV": -5.1, "upper_mark_eV": -2.5}}, "shares_within_0.3_eV_of_the_valence_band_top_percent": {"U 5f": 94, "Cl 3p": 4, "U 6d": 1, "H 1s": 1}, "shares_within_0.3_eV_of_the_conduction_band_bottom_percent": {"U 5f": 94, "Cl 3p": 4, "U 6d": 1, "H 1s": 1, "the rest": 1}, "shares_of_the_highest_filled_state_percent": {"U 5f": 100}, "shares_of_the_lowest_empty_state_percent": {"U 5f": 94, "U 6d": 4, "Cl 3p": 2}, "other_spins_edge_below_the_valence_band_top_eV": 1.5, "other_spins_edge_above_the_conduction_band_bottom_eV": 0.89, "top_and_bottom_have_opposite_spins": false}, "structure": {"cell": {"a": 3.652, "c": 20.955}, "sites": [["U", "3a", 0, 0, 0], ["H", "6c", 0, 0, 0.3558], ["Cl", "6c", 0, 0, 0.2376]], "relaxed_in": "r²SCAN+rVV10", "starting_structure": "a calculated one from the Alexandria database"}, "ground_state": {"method": "r²SCAN+rVV10", "program": "our DFT code", "energy_above_hull_meV_per_atom": 94, "magnetic_order": "ferromagnetic", "kind_of_order_is_decided_in_this_method": false}, "notes_on_the_results": {"notes": ["Part of U 6d lies far down, among the s bands, which pull its lower mark down to −11.9 eV, and can pull its centre too, which comes out at −4.86 eV, so neither is given as a value.", "The remaining notes are on the crystal's structure and ground state.", "The magnetic order is undecided, since the lowest states are too close to rank with confidence.", "A distortion to a lower symmetry strains the crystal by up to 1.3% and shifts atoms by up to 0.01 Å, which is averaged out in the structure that is given."]}, "run_times": {"this_property": ["Our DFT code, r²SCAN+rVV10 single point with density of states (5 atoms, 9×9×9 k-mesh, 18×18×18 k-mesh for the density of states, spin-polarised): 77 s on 16 vCPUs (Intel Xeon)."]}}